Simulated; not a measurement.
{"formula": "In4Te3", "space_group": "Pnnm", "property": "relaxed structure and ground state", "method": {"name": "B3LYP", "program": "dft", "in_general": "The crystal is relaxed with density functional theory in a plane-wave PAW code, using B3LYP, a hybrid functional that was fitted to molecules, with a fifth of exact exchange, with spin. DFT starts from a learned potential's guess (PET-MAD or PET-OMat) where that lies near the starting structure, and from the starting structure too where the guess goes far. A few collinear magnetic orders are tried wherever a moment survives, and the relaxation keeps the starting symmetry unless such an order lowers it. All this is at 0 K, for perfectly ordered crystals, without zero-point energy, spin–orbit coupling, a Hubbard U or long-range dispersion forces. Here r²SCAN relaxes each crystal first and searches its magnetic orders. B3LYP then relaxes it again on a coarser k-mesh, and its energy is corrected to the usual mesh by the change that r²SCAN shows between the two. In HSE06, where we tested it, that leaves an error of about 2 meV per atom in an insulator, and up to 20 in a metal. Where both functionals give a crystal no moments and a gap of over 0.15 eV, and r²SCAN shows that the coarser mesh displaces its structure, that is corrected in the same way.", "caveats": ["Spin–orbit coupling, which is left out, may narrow this gap. In our tests on 257 tellurides, pooled over methods from PBE and r²SCAN to hybrids and G₀W₀, it took 0.2 eV off the gap in the median, and up to 0.6."]}, "values": {"volume_Å3_per_atom": 37.65, "density_g_per_cm3": 5.31, "formation_energy_eV_per_atom": -0.445, "band_gap_eV": 1.12, "least_direct_gap_eV": 1.12, "magnetic_order": "none"}, "structure": {"cell": {"a": 13.389, "b": 17.484, "c": 4.503}, "sites": [["In", "4g", 0.0439, 0.199, 0], ["In", "4g", 0.1196, 0.4321, 0], ["In", "4g", 0.1502, 0.058, 0], ["In", "4g", 0.1435, 0.7179, 0], ["Te", "4g", 0.3526, 0.4553, 0], ["Te", "4g", 0.3595, 0.1104, 0], ["Te", "4g", 0.3453, 0.7803, 0]], "relaxed_in": "B3LYP", "starting_structure": "a measured one from the Crystallography Open Database", "before_relaxation": {"space_group": "Pnnm", "cell": {"a": 12.756, "b": 15.63, "c": 4.441}, "sites": [["In", "4g", 0.0248, 0.1831, 0], ["In", "4g", 0.1019, 0.4276, 0], ["In", "4g", 0.1459, 0.036, 0], ["In", "4g", 0.1551, 0.7154, 0], ["Te", "4g", 0.3519, 0.4223, 0], ["Te", "4g", 0.3605, 0.0965, 0], ["Te", "4g", 0.3626, 0.7739, 0]]}}, "measured": ["Measured at an unlisted temperature: a = 12.756 Å, b = 15.630 Å and c = 4.441 Å (Hogg and Sutherland, Acta Crystallographica B 29, 2483, 1973; COD 2106339). The relaxed volume is 19.1% larger. In the measured cell, the relaxed fractional coordinates put the farthest atom 0.52 Å from its measured place. One In atom's nearest In in the measured crystal lies at 2.77 Å, and in the relaxed one those two lie 2.85 Å apart. One In atom's 3 nearest Te in the measured crystal lie at a mean of 2.87 Å, and in the relaxed one the same atoms lie at a mean of 2.93 Å. Either the calculation or the measurement may be at fault, since published coordinates are often much less sure than the cell."], "notes_on_the_results": {"notes": ["Relaxed In₄Te₃: space group Pnnm, 28 atoms in the primitive cell, 37.65 Å³ per atom, 5.31 g/cm³", "Neighbours: In1 has 2 In at 2.85 and 2.90 Å and 2 Te at 3.05 Å [2 more Te at 4.35 Å]. In2 has 3 Te (1 at 3.15 and 2 at 3.51 Å) [InTe₃, with angles of 80 and 88°; 2 more Te at 3.86 Å]. In3 and In4 have 1 In at 2.85 to 2.90 Å and 3 Te at 2.88 to 2.95 Å [InTe₃, with angles of 100, 102, 103 and 105°]. Te1 has 3 In (2 at 2.88 and 1 at 3.15 Å). Te2 has 3 In (2 at 2.93 and 1 at 2.95 Å). Te3 has 5 In (1 at 2.91, 2 at 3.05 and 2 at 3.51 Å).", "DFT ends in this structure both from the starting structure and from a learned potential's guess. Those two relaxations were in r²SCAN, from whose result B3LYP went on.", "Formation energy: −0.445 eV per atom, from tetragonal In (space group I4/mmm) and trigonal Te (space group P3_121).", "Magnetism: no moments.", "r²SCAN had relaxed the crystal to 33.19 Å³ per atom.", "Band gap (B3LYP): 1.12 eV, direct, at Γ. Spin–orbit coupling, which is left out, may narrow this gap. In our tests on 257 tellurides, pooled over methods from PBE and r²SCAN to hybrids and G₀W₀, it took 0.2 eV off the gap in the median, and up to 0.6. On this structure r²SCAN's gap is 0.60 eV, and direct."]}, "run_times": {"this_calculation": ["The learned potential PET-MAD, first guess at the structure, which DFT may not use (28 atoms): 17 s on 4 vCPUs (AMD EPYC).", "r²SCAN single point, 5 runs (28 atoms): from 19 s (10 k-points) to 85 s (12 k-points, spin-polarised) on 4 vCPUs (AMD EPYC), summing to 4.0 min.", "r²SCAN single point (28 atoms, 48 k-points): 15 s on 16 vCPUs (AMD EPYC).", "r²SCAN relaxation, 4 runs (28 atoms): from 20 s (12 k-points, 4 steps) to 59 s (24 k-points, 9 steps) on 16 vCPUs (Intel Xeon), summing to 2.7 min.", "B3LYP relaxation, 2 runs (28 atoms): 3.5 min (10 k-points, 7 steps) and 5.6 min (12 k-points, 10 steps) on 32 vCPUs (Intel Xeon).", "r²SCAN single point with band energies, 3 runs (28 atoms, 24 k-points): from 17 s (bands at 4 k-points) to 37 s (bands at 51 k-points) on 16 vCPUs (Intel Xeon), summing to 73 s.", "B3LYP single point (28 atoms, 6 k-points): 28 s on 32 vCPUs (Intel Xeon).", "B3LYP single point with band energies (28 atoms, 6 k-points, bands at 4 k-points): 49 s on 32 vCPUs (Intel Xeon).", "Together these used 6.9 vCPU-hours."]}}